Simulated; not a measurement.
{"formula": "TiVW6", "space_group": "P4/mmm", "property": "electric field gradients and quadrupole couplings", "method": {"name": "r²SCAN", "program": "dft", "known_error": "In our tests on 74 crystals, 83 quadrupole couplings of various elements lay typically 10% from the measured ones, and within 25% four times in five, though small ones can be far off."}, "notes": ["The gradients are for atoms at rest. Vzz is the tensor's principal value of largest size. A coupling is the size of eQVzz/h, for the isotope's tabulated quadrupole moment Q (Stone, IAEA, INDC(NDS)-0833, 2021). A site's number counts its element's sites in the structure's order.", "Spin–orbit coupling is left out, which can move the gradients at and beside W. In our tests it moved some heavy elements' by next to nothing, and Bi's in Bi₂Se₃ by over half.", "We haven't compared a gradient at W1, W2 and W3 with measurement, so the known error doesn't cover it."], "caution": "Some of these results are doubtful; see the notes after them.", "values": {"sites": {"Ti": {"Vzz_1e21_V_per_m2": null}, "V": {"Vzz_1e21_V_per_m2": -0.38, "asymmetry": 0.0, "Vzz_axis": "along c", "isotope": "51V", "quadrupole_coupling_size_MHz": 0.473, "highest_NQR_line_MHz": 0.101}, "W1": {"Vzz_1e21_V_per_m2": -3.41, "asymmetry": 0.0}, "W2": {"Vzz_1e21_V_per_m2": 3.46, "asymmetry": 0.0}, "W3": {"Vzz_1e21_V_per_m2": -2.95, "asymmetry": 0.75}}}, "structure": {"cell": {"a": 4.437, "c": 6.292}, "sites": [["Ti", "1a", 0, 0, 0], ["V", "1d", 0.5, 0.5, 0.5], ["W", "1b", 0, 0, 0.5], ["W", "1c", 0.5, 0.5, 0], ["W", "4i", 0, 0.5, 0.2536]], "relaxed_in": "r²SCAN", "starting_structure": "a calculated one from the Open Quantum Materials Database"}, "ground_state": {"method": "r²SCAN", "program": "dft", "energy_above_hull_meV_per_atom": 19, "magnetic_order": "none"}, "notes_on_the_results": {"notes": ["In 10²¹ V/m², Vzz comes out as +0.18 (asymmetry 0.00) at Ti. That isn't given as a value, since it changes much with the k-points.", "At V, a coarser mesh of k-points changes the gradient by 10%.", "By Löwdin's projections, V's d orbitals hold 3.94 electrons, and dxy + dx²−y² − (dxz + dyz)/2 − dz² is −0.03, with z along the axis of Vzz. These counts move charge from anions to cations, so they compare only between sites with like neighbours, and to about 0.03 electron. A positive imbalance makes Vzz more positive, but uneven p orbitals, which aren't counted, often outweigh it.", "At W1, W2 and W3, a coarser mesh of k-points may change the gradient by up to a quarter, or by 0.04 × 10²¹ V/m² where it is small."]}, "run_times": {"this_property": ["r²SCAN single point with electric field gradients (8 atoms, 3,042 k-points): 13 s on 16 vCPUs (AMD EPYC).", "r²SCAN single point with electric field gradients (8 atoms, 1,372 k-points): 21 s on 4 vCPUs (AMD EPYC).", "r²SCAN single point (8 atoms, 720 k-points): 17 s on 4 vCPUs (AMD EPYC).", "Together these used 6.0 vCPU-minutes."]}}